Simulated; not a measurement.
{"formula": "Tl3LaBr6", "space_group": "P2_1/c", "property": "relaxed structure and formation energy", "method": {"name": "r²SCAN+rVV10", "program": "our DFT code"}, "notes": ["A learned potential took the relaxation's first steps, and DFT finished it. No distortion of lower symmetry was looked for, except any that an order of spins or orbitals brings, so the crystal may be unstable against one.", "The values with spin–orbit coupling rest on a further run, with no atom moved. All the others leave it out. In our tests on six compounds, our DFT code and VASP differed by 0.01 eV per atom on average in the coupling's effect on the formation energy.", "The hull is built from a list of measured and predicted phases of these elements, in the same method. Most of those were relaxed by a learned potential and then loosely by DFT, which in a few left the potential's cell as it was.", "Without spin–orbit coupling, which lowers free atoms of Tl, Pb, Bi and Po, the cohesive energy is too high.", "A label such as Tl1 counts that element's sites, in the structure's order.", "Our list of phases has no other structure of this formula, so none was compared.", "Without spin–orbit coupling, the gap in r²SCAN+rVV10 of a halide of Tl or Pb is typically about 10% too narrow.", "With spin–orbit coupling a gap in r²SCAN+rVV10 is usually too narrow, so it needn't be nearer the real one than the gap without."], "values": {"formation_energy_eV_per_atom": -1.455, "energy_above_hull_meV_per_atom": 60, "cohesive_energy_eV_per_atom": 3.47, "band_gap_eV": 3.76, "gap_is_direct": false, "least_direct_gap_eV": 3.81, "density_g_per_cm3": 5.67, "volume_Å3_per_atom": 36.05, "magnetic_order": "none", "formation_energy_with_spin_orbit_eV_per_atom": -1.401, "band_gap_with_spin_orbit_eV": 3.48, "least_direct_gap_with_spin_orbit_eV": 3.53, "dimensions_of_bonding": 3, "is_polar": false, "nearest_neighbours_Å": {"La–Br": 2.93, "Tl–Br": 3.22}, "neighbours": {"Tl1": "6 Br (4 at 3.25 and 2 at 3.27 Å) [TlBr₆ octahedron, angles 79 to 101°]", "Tl2": "7 Br at 3.22 to 3.59 Å [1 more Br at 4.26 Å]", "La": "6 Br (2 at 2.93 and 4 at 2.94 Å) [LaBr₆ octahedron]", "Br1": "1 La at 2.94 Å and 4 Tl at 3.25 to 3.59 Å", "Br2": "1 La at 2.94 Å and 3 Tl (1 at 3.27, 1 at 3.37 and 1 at 3.48 Å)", "Br3": "1 La at 2.93 Å and 3 Tl (1 at 3.22, 1 at 3.25 and 1 at 3.32 Å)"}, "lowest_mixture_of_other_formulas": [{"formula": "Tl2LaBr5", "space_group": "Pnma", "share_of_atoms": 0.8, "formation_energy_eV_per_atom": -1.655, "structure_is_from": "Alexandria"}, {"formula": "TlBr", "space_group": "Pm-3m", "share_of_atoms": 0.2, "formation_energy_eV_per_atom": -0.954, "structure_is_from": "the Materials Project"}], "energy_above_that_mixture_meV_per_atom": 60}, "structure": {"cell": {"a": 7.567, "b": 8.669, "c": 12.759, "beta": 120.53}, "sites": [["Tl", "2a", 0, 0, 0], ["Tl", "4e", 0.1932, 0.1002, 0.7399], ["La", "2d", 0.5, 0, 0.5], ["Br", "4e", 0.1218, 0.1623, 0.4463], ["Br", "4e", 0.2734, 0.7078, 0.4202], ["Br", "4e", 0.4217, 0.0667, 0.2546]], "relaxed_in": "r²SCAN+rVV10", "before_relaxation": {"source": "a calculated one from the Alexandria database", "space_group": "P2_1/c", "cell": {"a": 7.942, "b": 8.717, "c": 13.562, "beta": 122.13}, "sites": [["Tl", "2a", 0, 0, 0], ["Tl", "4e", 0.1999, 0.0781, 0.7279], ["La", "2d", 0.5, 0, 0.5], ["Br", "4e", 0.1433, 0.1694, 0.4533], ["Br", "4e", 0.2509, 0.7198, 0.4151], ["Br", "4e", 0.4065, 0.0677, 0.2626]]}}, "notes_on_the_results": {"notes": ["Through its 6 Br, Tl1 shares faces with 2 Tl, edges with 2 Tl, and corners with 4 Tl (Tl–Br–Tl 111 to 127°) and 6 La. Through its 7 Br, Tl2 shares a face with 1 Tl, edges with 4 Tl and 3 La, and corners with 6 Tl and 1 La. Through its 6 Br, La shares edges with 6 Tl, and corners with 8 Tl.", "The formation energy is relative to hcp Tl, double hcp La and solid Br₂.", "No moments survive from a start with parallel spins.", "The band gap is indirect, from the zone-boundary point k = (0, 0.5, 0.5) to a point near k = (0.3, 0.24, −0.02). The least direct gap lies at the zone-boundary point k = (0.5, 0, 0). Here k is in the reciprocal axes of the conventional cell."], "on_the_method": {"known_error": "On compounds with a large volume per atom in our tests, it missed measured formation enthalpies by 0.06 eV per atom and volumes by 1.7% on average. Its competing phases and elements may have used any of our builds. Put on one zero, their energies agreed within 0.13 meV per atom in nine of ten, but about one magnetic run in fifty ended in another state."}}, "run_times": {"relaxation_and_ground_state": ["The learned potential PET-MAD, first guess at the structure, which DFT may not use (20 atoms): 16 s on 4 vCPUs (AMD EPYC).", "Our DFT code, r²SCAN+rVV10 single point, 2 runs (20 atoms, 12 k-points): 13 s and 30 s (spin-polarised) on 4 vCPUs (Intel Xeon 6975P-C).", "Our DFT code, r²SCAN+rVV10 relaxation, 2 runs (20 atoms): 30 s (60 k-points, 2 steps) and 1.7 min (12 k-points, 6 steps) on 4 vCPUs (AMD EPYC).", "Our DFT code, r²SCAN+rVV10 single point with band energies, 3 runs (20 atoms, 12 k-points): from 32 s (bands at 17 k-points) to 44 s (bands at 46 k-points) on 4 vCPUs (Intel Xeon 6975P-C), summing to 1.8 min.", "Our DFT code, r²SCAN+rVV10+SOC single point with band energies (20 atoms, 12 k-points, bands at 14 k-points): 15 s on 16 vCPUs (AMD EPYC).", "Our DFT code, r²SCAN+rVV10+SOC single point with band energies (20 atoms, 12 k-points, with a search for the band edges over many further k-points): 4 s on one H100 GPU.", "Together these used 24 vCPU-minutes and 4 s of an H100."]}}